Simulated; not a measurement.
{"formula": "Li2TiV2S6", "space_group": "C2/m", "property": "magnetocrystalline anisotropy and orbital moments", "method": {"name": "r²SCAN with spin–orbit coupling, in the projected form, by second variation, summed by tetrahedra", "program": "dft", "known_error": "On 20 ferromagnetic metals in our tests, given their measured structures and orders, it had the measured easy direction for 16 and the anisotropy constant within a factor of two for 10, but another order can reverse its sign. r²SCAN has no unique form for spins that can tilt. On 60 random magnets with small cells, in the DFT code but with smearing, older PAW data and coarser k-meshes, the spin–orbit part in its multicollinear form, which we trust less, differed from the projected form's by a median of 21%, and had the other sign for 6. In the projected form, second variation came within 10% of self-consistent runs for 56 of the 58 of those that had both."}, "notes": ["These values belong to the calculated collinear order, which may well not be the real one, and another order would have others.", "The anisotropy field is 2K/M, the magnetic hardness is √(K/μ₀M²), and the bound on the energy product is for a coercivity as large as that field.", "The anisotropy is for 0 K, and includes the dipolar energy. We haven't tested the orbital moments against measurements.", "An element's sites are numbered as they come in the structure.", "The remaining notes are on the crystal's structure and ground state.", "r²SCAN can give a metal moments that are too large, or that the real one lacks, and can choose the wrong order."], "caution": "The crystal's structure or ground state is in some doubt; see the notes after the results.", "structure": {"cell": {"a": 5.994, "b": 10.28, "c": 6.421, "beta": 107.14}, "sites": [["Li", "4g", 0, 0.1758, 0], ["Ti", "2c", 0, 0, 0.5], ["V", "4h", 0, 0.3472, 0.5], ["S", "4i", 0.2583, 0, 0.263], ["S", "8j", 0.2335, 0.1694, 0.7228]], "relaxed_in": "r²SCAN", "starting_structure": "a calculated one from the Alexandria database"}, "values": {"anisotropy_constant_MJ_per_m3": 0.039, "anisotropy_energy_meV_per_magnetic_atom": 0.023, "easy_axis": "b", "hard_axis": "[1 0 0.60]", "direction_is_clear_of_the_k_point_error": true, "anisotropy_field_T": 0.4, "magnetic_hardness_parameter": 0.9, "bound_on_the_energy_product_kJ_per_m3": 12, "spin_magnetisation_T": 0.25, "orbital_moments_μB": {"spins along b": {"Ti": -0.003, "V": -0.03, "S1": 0.002}, "spins along [−0.47 0 1]": {"Ti": -0.002, "V": -0.026, "S1": 0.001}}}, "ground_state": {"method": "r²SCAN", "program": "dft", "energy_above_hull_meV_per_atom": 1, "magnetic_order": "ferromagnetic", "kind_of_order_is_decided_in_this_method": false}, "notes_on_the_results": {"notes": ["Spin–orbit coupling is added to the collinear state by second variation. In r²SCAN the spin moments within atomic spheres are Ti 0.22, V 1.66, S1 −0.07, S2 −0.04 μB.", "The easiest direction is b. Spins along [−0.47 0 1] cost 0.0233 meV per magnetic atom more, and along [1 0 0.60], the hardest, 0.0877. The barrier between the first two is K = 0.0395 MJ/m³, to within about 0.0016 from the k-points and how they are summed.", "In meV per magnetic atom, the energy along [−0.47 0 1] less that along b is made of +0.0141 from spin–orbit coupling in second variation with smearing, −0.0019 from removing the smearing and +0.0111 from the dipolar fields between the atoms (without a sample's shape). Half the change in each element's spin–orbit energy is Li +0.0000, Ti −0.0019, V +0.0194, S −0.0033. That splits what two elements cause together equally between them, and would add up to the first part if second order were exact.", "Orbital moments are means over a site's atoms, projected on orthogonalised (Löwdin) atomic orbitals, in second variation, and positive where parallel to the atom's spin.", "The dipolar part is summed over the spin density of the run without spin–orbit coupling. It leaves out each atom's field on itself, taking an atom to be all the points that lie nearest to it. With touching spheres as the atoms, it would be +0.0105 meV per magnetic atom, in place of +0.0111.", "In its projected form, r²SCAN sees the spin density only along the direction that is being tested, so a tilt of the spins away from that direction has no exchange field.", "The finest k-mesh has 1,536 points. The directions' energies are summed on it by tetrahedra, which have no smearing but converge more slowly with the k-mesh. The density, the spin and orbital moments and the elements' shares have a Gaussian smearing of 0.1 eV. The PAW data and the cutoff, of 429 eV, are the defaults of the DFT code.", "The remaining notes are on the crystal's structure and ground state.", "The magnetic order is undecided, since the lowest states are too close to rank with confidence.", "The ground state's bands, in r²SCAN, touch or overlap only slightly, and that functional can close a real gap."]}, "run_times": {"this_property": ["r²SCAN single point (11 atoms, 192 k-points, spin-polarised): 24 s on 4 vCPUs (Intel Xeon).", "NumPy and SciPy, dipolar sum over the spin density: 6 s on 4 vCPUs (Intel Xeon).", "r²SCAN single point with force-theorem magnetic anisotropy, continued from the converged state (11 atoms, 192 k-points, 1,536-point k-mesh for the non-self-consistent bands, spin-polarised): 3.4 min on 4 vCPUs (Intel Xeon).", "Together these used 16 vCPU-minutes."]}}